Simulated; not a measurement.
{"formula": "Na3AlF6", "space_group": "P2_1/c", "property": "relaxed structure and ground state", "method": {"name": "vdW-DF2", "program": "VASP 6.6.1", "in_general": "The crystal is relaxed with density functional theory in VASP, a plane-wave PAW code, using vdW-DF2, a nonlocal van der Waals functional, with spin. DFT starts from a learned potential's guess (PET-MAD or PET-OMat) where that lies near the starting structure, and from the starting structure too where the guess goes far. A few collinear magnetic orders are tried wherever a moment survives, and the relaxation keeps the starting symmetry unless such an order lowers it. All this is at 0 K, for perfectly ordered crystals, without zero-point energy, spin–orbit coupling or a Hubbard U. VASP gives the energies, forces and stresses, and our own optimiser moves the atoms and the cell, with the stress corrected for the finite cutoff."}, "values": {"volume_Å3_per_atom": 12.17, "density_g_per_cm3": 2.86, "formation_energy_eV_per_atom": -3.437, "band_gap_eV": 6.62, "least_direct_gap_eV": 6.67, "magnetic_order": "none"}, "structure": {"cell": {"a": 5.452, "b": 5.668, "c": 9.555, "beta": 124.47}, "sites": [["Na", "2a", 0, 0, 0], ["Na", "4e", 0.2299, 0.0549, 0.7461], ["Al", "2d", 0.5, 0, 0.5], ["F", "4e", 0.175, 0.1747, 0.4504], ["F", "4e", 0.2681, 0.7292, 0.4317], ["F", "4e", 0.3925, 0.0502, 0.2805]], "relaxed_in": "vdW-DF2", "starting_structure": "a measured one from the Crystallography Open Database", "before_relaxation": {"space_group": "P2_1/c", "cell": {"a": 5.405, "b": 5.593, "c": 9.448, "beta": 124.71}, "sites": [["Na", "2a", 0, 0, 0], ["Na", "4e", 0.2344, 0.052, 0.7482], ["Al", "2d", 0.5, 0, 0.5], ["F", "4e", 0.1785, 0.1765, 0.453], ["F", "4e", 0.2715, 0.7285, 0.4362], ["F", "4e", 0.3848, 0.0436, 0.2818]]}}, "measured": ["Measured at an unlisted temperature: a = 5.405 Å, b = 5.593 Å, c = 9.448 Å and β = 124.71° (Ross et al., Journal of Solid State Chemistry, 2003; COD 9012281). The relaxed volume is 3.7% larger. In the measured cell, the relaxed fractional coordinates put every atom within 0.07 Å of its measured place."], "notes_on_the_results": {"notes": ["Relaxed Na₃AlF₆: space group P2_1/c, 20 atoms in the primitive cell, 12.17 Å³ per atom, 2.86 g/cm³", "Neighbours: Na1 has 6 F (2 at 2.25 and 4 at 2.31 Å) [NaF₆ octahedron, angles 85 to 95°]. Na2 has 8 F at 2.29 to 2.90 Å [1 more F at 3.31 Å]. Al has 6 F (2 at 1.84, 2 at 1.85 and 2 at 1.86 Å) [AlF₆ octahedron]. F1 has 1 Al at 1.84 Å and 4 Na (2 at 2.25 to 2.32 and 2 at 2.63 to 2.75 Å). F2 has 1 Al at 1.86 Å and 4 Na (3 at 2.31 to 2.56 and 1 at 2.90 Å). F3 has 1 Al at 1.85 Å and 3 Na (1 at 2.29, 1 at 2.31 and 1 at 2.36 Å). The shortest Na–Na distance is 3.18 Å and Na–Al 3.22 Å.", "Formation energy: −3.437 eV per atom, from bcc Na (space group Im-3m), fcc Al (space group Fm-3m) and F₂ molecules.", "Magnetism: no moments survive from a start with parallel spins.", "Band gap (vdW-DF2): 6.62 eV, indirect, from the zone-boundary point k = (0.5, 0, 0) to Γ. The least direct gap is 6.67 eV, at Γ. Here k is in the reciprocal axes of the conventional cell."]}, "run_times": {"this_calculation": ["VASP, vdW-DF2 single point, 2 runs (20 atoms): 41 s (24 k-points, spin-polarised, light settings) and 98 s (90 k-points) on 32 vCPUs.", "The learned potential PET-OMat, finite-difference Hessian to precondition DFT's relaxation (20 atoms): 12 s on 4 vCPUs (AMD EPYC).", "VASP, vdW-DF2 relaxation (20 atoms, 24 k-points, 3 steps): 77 s on 32 vCPUs (Intel Xeon).", "VASP, vdW-DF2 single point with band energies (20 atoms, 36 k-points, bands at 117 k-points): 2.5 min on 32 vCPUs (AMD EPYC).", "Together these used 3.2 vCPU-hours."]}}